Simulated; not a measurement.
{"formula": "Cs2NaLaBr6", "space_group": "Fm-3m", "property": "relaxed structure and formation energy", "method": {"name": "r²SCAN+rVV10", "program": "dft", "known_error": "On compounds with a large volume per atom in our tests, it missed measured formation enthalpies by 0.06 eV per atom and volumes by 1.7% on average. Its competing phases and elements may have used any of our builds. Put on one zero, their energies agreed within 0.13 meV per atom in nine of ten, but about one magnetic run in fifty ended in another state."}, "notes": ["The hull is built from a list of measured and predicted phases of these elements, in the same method. Most of those were relaxed by a learned potential and then loosely by DFT, which in a few left the potential's cell as it was.", "The formation energy is relative to bcc Cs, bcc Na, double hcp La and solid Br₂.", "Our list of phases has no other structure of this formula, so none was compared.", "The gap of a halide in r²SCAN+rVV10 is typically 25 to 35% too narrow, by our tests."], "caution": "Some of these results are doubtful; see the notes after them.", "structure": {"cell": {"a": 11.466}, "sites": [["Cs", "8c", 0.25, 0.25, 0.25], ["Na", "4a", 0, 0, 0], ["La", "4b", 0.5, 0.5, 0.5], ["Br", "24e", 0.2471, 0, 0]], "relaxed_in": "r²SCAN+rVV10", "before_relaxation": {"source": "a calculated one from the Materials Project", "space_group": "Fm-3m", "cell": {"a": 11.743}, "sites": [["Cs", "8c", 0.25, 0.25, 0.25], ["Na", "4a", 0, 0, 0], ["La", "4b", 0.5, 0.5, 0.5], ["Br", "24e", 0.2503, 0, 0]]}}, "values": {"formation_energy_eV_per_atom": -2.112, "energy_above_hull_meV_per_atom": 24, "cohesive_energy_eV_per_atom": 3.69, "band_gap_eV": 4.6, "gap_is_direct": true, "least_direct_gap_eV": 4.6, "density_g_per_cm3": 4.0, "volume_Å3_per_atom": 37.68, "magnetic_order": "none", "dimensions_of_bonding": 3, "is_polar": false, "nearest_neighbours_Å": {"Na–Br": 2.83, "La–Br": 2.9, "Cs–Br": 4.05}, "neighbours": {"Cs": "12 Br at 4.05 Å [CsBr₁₂ cuboctahedron]", "Na": "6 Br at 2.83 Å [NaBr₆ octahedron]", "La": "6 Br at 2.90 Å [LaBr₆ octahedron]", "Br": "1 Na at 2.83 Å, 1 La at 2.90 Å and 4 Cs at 4.05 Å"}, "lowest_mixture_of_other_formulas": [{"formula": "Cs2LaBr5", "space_group": "Pnma", "share_of_atoms": 0.8, "formation_energy_eV_per_atom": -2.219, "structure_is_from": "the Materials Project"}, {"formula": "NaBr", "space_group": "Fm-3m", "share_of_atoms": 0.2, "formation_energy_eV_per_atom": -1.8, "structure_is_from": "the Materials Project"}], "energy_above_that_mixture_meV_per_atom": 24}, "measured": ["Measured on Cs2NaLaBr6 (elpasolite): density 3.93 g/cm³ (single crystal, Ce-doped)."], "notes_on_the_results": {"notes": ["A learned potential took the relaxation's first steps, and DFT finished it. Its relaxation looked for no distortion of lower symmetry, except any that an order of spins or orbitals brings. A separate calculation of its harmonic phonons, in the same method, gave an imaginary mode. That may mean that the crystal would distort at 0 K. These values are for the structure as given.", "Through its 6 Br, Na shares corners with 6 La. Through its 6 Br, La shares corners with 6 Na. That count leaves out Cs.", "The relaxed crystal is itself among the listed phases, one from the Materials Project, and the Materials Project or the COD lists a sample in its space group.", "No moments survive from a start with parallel spins.", "The band gap is direct, at Γ."]}, "run_times": {"relaxation_and_ground_state": ["r²SCAN+rVV10 single point (10 atoms, 3×3×3 k-mesh, spin-polarised): 11 s on 4 vCPUs (AMD EPYC).", "r²SCAN+rVV10 relaxation (10 atoms, 3×3×3 k-mesh, 5 steps): 15 s on 4 vCPUs (AMD EPYC).", "r²SCAN+rVV10 relaxation (10 atoms, 5×5×5 k-mesh, 2 steps): 6 s on 16 vCPUs (AMD EPYC).", "r²SCAN+rVV10 single point with band energies, 2 runs (10 atoms, 3×3×3 k-mesh): 10 s (bands at 2 k-points) and 11 s (bands at 22 k-points) on 4 vCPUs (AMD EPYC).", "Together these used 4.7 vCPU-minutes."]}}